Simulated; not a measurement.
{"formula": "TbMn4Al8", "space_group": "I4/mmm", "property": "plasma frequency and Fermi velocity", "method": {"name": "r²SCAN", "program": "Our DFT code and BoltzTraP2 26.3.1", "known_error": "In our tests on 28 metals, its plasma frequencies missed the measured ones by 13% in the median and were mostly too high, most of all in the magnets Fe and FeSn, at 1.7 and 2.6 times the measured."}, "notes": ["BoltzTraP2 interpolated the bands from 900 irreducible k-points. The sums over the Fermi surface are at 300 K, without spin–orbit coupling. The plasma frequency is Drude's, unscreened. All electrons are taken to have one mean free path λ, which isn't calculated. Correlations that make electrons heavier are left out.", "These are the figures of the magnetic order that is given, and can change much with that order.", "The remaining notes are on the crystal's structure and ground state.", "Tb is calculated as trivalent, with its 4f electrons held in the core, so their moment and levels are left out. Its PAW file is pslibrary's, regenerated with an added f projector that was set by agreement with VASP.", "A non-collinear magnetic order, of which none was calculated, may be lower.", "r²SCAN can give a metal moments that are too large, or that the real one lacks, and can choose the wrong order."], "caution": "The crystal's structure or ground state is in some doubt; see the notes after the results.", "values": {"plasma_frequency_eV": 2.56, "rms_fermi_velocity_1e5_m_per_s": 3.61, "resistivity_times_mean_free_path_1e-16_ohm_m2": 28.6, "lowest_plasma_frequency_eV": 2.3, "highest_plasma_frequency_eV": 3.02, "resistivity_times_mean_free_path_along_best_axis_1e-16_ohm_m2": 20.4, "resistivity_times_mean_free_path_along_worst_axis_1e-16_ohm_m2": 35.7}, "structure": {"cell": {"a": 8.897, "c": 5.088}, "sites": [["Tb", "2a", 0, 0, 0], ["Mn", "8f", 0.25, 0.25, 0.25], ["Al", "8i", 0.3423, 0, 0], ["Al", "8j", 0.2787, 0.5, 0]], "relaxed_in": "r²SCAN", "starting_structure": "a calculated one from the Materials Project"}, "ground_state": {"method": "r²SCAN", "program": "our DFT code", "energy_above_hull_meV_per_atom": 0, "magnetic_order_without_4f_moments": "antiferromagnetic"}, "notes_on_the_results": {"notes": ["The plasma frequency is 2.30 eV in the ab plane and 3.02 along c, with a root mean square of 2.56. On their own k-mesh, these sums have 0.30 states per eV and atom at the Fermi level.", "The resistivity times λ is 35.7 × 10⁻¹⁶ Ω m² in the ab plane and 20.4 along c, with a harmonic mean of 28.6.", "The remaining notes are on the crystal's structure and ground state.", "Against the structure on which the magnetic orders were first compared, the lowest one's relaxation strains the crystal by up to 2.2% and shifts atoms by up to 0.04 Å."]}, "run_times": {"this_property": ["Our DFT code, r²SCAN single point with band energies, 11 runs (26 atoms, 250 k-points, spin-polarised): from 32 s (bands at 30 k-points) to 95 s (bands at 320 k-points) on 16 vCPUs (AMD EPYC), summing to 12 min.", "BoltzTraP2, band interpolation and Boltzmann transport, 5 runs (26 atoms, 22 bands): from 4 s (30 irreducible k-points) to 17 s (900 irreducible k-points) on 4 vCPUs (AMD EPYC), summing to 37 s.", "Together these used 3.2 vCPU-hours."]}}